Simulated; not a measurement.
{"formula": "Rh6CuAl5", "space_group": "Cmmm", "property": "relaxed structure and formation energy", "method": {"name": "r²SCAN", "program": "dft", "known_error": "On alloys and other crystals with few anions or none in our tests, it missed measured formation enthalpies by 0.05 eV per atom and volumes by 1.5% on average. Its competing phases and elements may have used any of our builds. Put on one zero, their energies agreed within 0.13 meV per atom in nine of ten, but about one magnetic run in fifty ended in another state."}, "notes": ["A learned potential took the relaxation's first steps, and DFT finished it. No distortion of lower symmetry was looked for, except any that an order of spins or orbitals brings, so the crystal may be unstable against one.", "The hull is built from a list of measured and predicted phases of these elements, in the same method. Most of those were relaxed by a learned potential and then loosely by DFT, which in a few left the potential's cell as it was.", "In our tests the cohesive energies of 22 transition metals missed by 0.4 eV per atom on average, and a compound carries its elements' errors in proportion.", "The states at the Fermi level are averaged over about 0.1 eV.", "A label such as Rh1 counts that element's sites, in the structure's order.", "The formation energy is relative to fcc Rh, fcc Cu and fcc Al.", "Our list of phases has no other structure of this formula, so none was compared."], "structure": {"cell": {"a": 4.198, "b": 12.592, "c": 5.942}, "sites": [["Rh", "4k", 0, 0, 0.254], ["Rh", "8n", 0, 0.3317, 0.2501], ["Cu", "2b", 0.5, 0, 0], ["Al", "2c", 0.5, 0, 0.5], ["Al", "4i", 0, 0.163, 0], ["Al", "4j", 0, 0.1672, 0.5]], "relaxed_in": "r²SCAN", "before_relaxation": {"source": "a guess, made by putting other elements into another crystal's structure, and relaxing or resizing it with learned potentials", "space_group": "Cmmm", "cell": {"a": 4.202, "b": 12.613, "c": 5.957}, "sites": [["Rh", "4k", 0, 0, 0.2558], ["Rh", "8n", 0, 0.3313, 0.2503], ["Cu", "2b", 0.5, 0, 0], ["Al", "2c", 0.5, 0, 0.5], ["Al", "4i", 0, 0.1619, 0], ["Al", "4j", 0, 0.1674, 0.5]]}}, "values": {"formation_energy_eV_per_atom": -1.013, "energy_above_hull_meV_per_atom": 0, "cohesive_energy_eV_per_atom": 5.55, "band_gap_eV": 0.0, "states_at_fermi_level_per_eV_per_atom": 0.24, "unenhanced_sommerfeld_coefficient_mJ_per_K2_per_mol_of_atoms": 0.57, "density_g_per_cm3": 8.63, "volume_Å3_per_atom": 13.09, "magnetic_order": "none", "dimensions_of_bonding": 3, "is_polar": false, "nearest_neighbours_Å": {"Rh–Al": 2.55, "Rh–Cu": 2.59}, "neighbours": {"Rh1": "6 Al (2 at 2.55 and 4 at 2.56 Å), 2 Cu at 2.59 Å and 6 Rh (1 at 2.92, 4 at 2.98 and 1 at 3.02 Å)", "Rh2": "7 Al (1 at 2.55, 4 at 2.57 and 2 at 2.59 Å), 1 Cu at 2.59 Å and 6 Rh (2 at 2.94, 2 at 2.97 and 2 at 2.98 Å)", "Cu": "8 Rh at 2.59 Å and 6 Al (4 at 2.94 and 2 at 2.97 Å)", "Al1": "8 Rh (4 at 2.56 and 4 at 2.59 Å), 2 Cu at 2.97 Å and 4 Al at 2.97 Å", "Al2": "8 Rh (2 at 2.55, 4 at 2.57 and 2 at 2.59 Å), 2 Cu at 2.94 Å and 4 Al (2 at 2.97 and 2 at 3.03 Å)", "Al3": "8 Rh (2 at 2.55, 2 at 2.56 and 4 at 2.57 Å) and 6 Al (2 at 2.96 and 4 at 2.97 Å)"}, "lowest_mixture_of_other_formulas": [{"formula": "Rh4CuAl3", "space_group": "R-3m", "share_of_atoms": 0.667, "formation_energy_eV_per_atom": -0.917, "structure_is_by_analogy": true}, {"formula": "RhAl", "space_group": "Pm-3m", "share_of_atoms": 0.333, "formation_energy_eV_per_atom": -1.167, "structure_is_from": "the Materials Project"}], "energy_above_that_mixture_meV_per_atom": -13}, "notes_on_the_results": {"notes": ["The relaxed crystal is itself among the listed phases, one built by analogy with a form of Rh₆CuGa₅.", "No lower state came from starting with parallel spins."]}, "run_times": {"relaxation_and_ground_state": ["The learned potential PET-MAD, first guess at the structure, which DFT may not use (12 atoms): 18 s on 4 vCPUs (AMD EPYC).", "r²SCAN single point, 5 runs (12 atoms): from 11 s (192 k-points, light settings) to 23 s (540 k-points) on 4 vCPUs (AMD EPYC), summing to 91 s.", "r²SCAN relaxation (12 atoms, 270 k-points, 5 steps): 11 s on 16 vCPUs (AMD EPYC).", "r²SCAN single point with band energies (12 atoms, 320 k-points, bands at 244 k-points): 8 s on 16 vCPUs (AMD EPYC).", "Together these used 12 vCPU-minutes."]}}